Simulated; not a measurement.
{"formula": "Ca5Au2Ge2", "space_group": "Cmce", "property": "Bader charges", "method": {"name": "r²SCAN, with Bader's analysis of the density", "program": "our DFT code", "known_error": "In our tests on over 100 crystals, our DFT code's and VASP's mean charges of an element differed by 0.01 e in the median, and by about 0.3 e at most, in perchlorates, where our DFT code's match a calculation with all the electrons."}, "notes": ["A Bader charge is not an oxidation state: in a salt it's usually smaller, and in an alloy it also counts how the atoms share the space.", "Our own script averages the atoms' charges, and gives any maximum of the density on a bond between two like atoms of a non-metal or metalloid to those atoms.", "Electrons between the atoms, as in an electride, count as an atom's unless the density has a maximum there.", "The values leave out spin–orbit coupling."], "values": {"mean_charges_e": {"Ca": 1.36, "Au": -1.59, "Ge": -1.81}, "mean_basin_volumes_Å3": {"Ca": 15.1, "Au": 42.0, "Ge": 38.1}}, "structure": {"cell": {"a": 15.595, "b": 7.751, "c": 7.795}, "sites": [["Ca", "4a", 0, 0, 0], ["Ca", "16g", 0.1364, 0.1756, 0.3284], ["Au", "8d", 0.2072, 0, 0], ["Ge", "8f", 0, 0.1176, 0.618]], "relaxed_in": "r²SCAN", "starting_structure": "a calculated one from the Alexandria database"}, "ground_state": {"method": "r²SCAN", "program": "our DFT code", "energy_above_hull_meV_per_atom": 57, "magnetic_order": "none"}, "run_times": {"this_property": ["Our DFT code, r²SCAN single point with Bader charges (18 atoms, 200 k-points): 28 s on 16 vCPUs (Intel Xeon)."]}}